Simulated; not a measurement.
{"formula": "La5Ni", "space_group": "Cmcm", "property": "magnetic ground state among collinear orders", "method": {"name": "r²SCAN", "program": "dft", "known_error": "On metals with no moment on V to Ni or in an f shell in our tests, it told rightly whether a magnet has a net moment or is an antiferromagnet in 4 of 7, gave moments to 7 of 18 that have no magnetic order, and made weak magnets' moments several times too large. Its competing phases and elements may have used any of our builds. Put on one zero, their energies agreed within 0.13 meV per atom in nine of ten, but about one magnetic run in fifty ended in another state."}, "notes": ["The moments are spins alone, and a site's is that within a sphere whose radius is about 0.4 of its atom's shortest bond.", "A label such as La4 counts that element's sites, in the structure's order."], "caution": "Some of these results are doubtful; see the notes after them.", "structure": {"cell": {"a": 3.767, "b": 19.415, "c": 10.744}, "sites": [["La", "4a", 0, 0, 0], ["La", "4c", 0, 0.3584, 0.25], ["La", "4c", 0, 0.5618, 0.25], ["La", "8f", 0, 0.1872, 0.0667], ["Ni", "4c", 0, 0.7411, 0.25]], "relaxed_in": "r²SCAN", "starting_structure": "a calculated one from the Alexandria database"}, "values": {"magnetic_order": "antiferromagnetic", "kind_of_order_is_decided_in_this_method": true, "net_moment_μB_per_formula_unit": 0.0, "site_moments_μB": {"La4": [0.07, -0.07]}, "list_of_orders": [{"order": "the ground state's order", "energy_meV_per_magnetic_atom": -7.0}, {"order": "no moments", "energy_meV_per_magnetic_atom": 0}]}, "ground_state": {"method": "r²SCAN", "program": "dft", "energy_above_hull_meV_per_atom": 69}, "notes_on_the_results": {"notes": ["By their coarse meshes of k-points, the list's energies can be several meV off.", "Spins are opposed in all of the La4–La4 pairs at 3.40 Å and in none at 3.77 Å. The spins form alternating (001) layers, 1.4 to 3.9 Å apart. Only some starts reach its moments, and DFT often gives such a metal moments that the real one lacks, so this one's may not be real.", "This is the lowest state found from nine collinear starts. The list's distances and energies, per magnetic atom, are from rougher runs with fewer k-points, on the structure relaxed from parallel spins. With the two compared states relaxed and with the full k-points, this state lies 9.0 meV per magnetic atom below the state without moments. The atoms that count as magnetic here are 2/5 of the La."]}}